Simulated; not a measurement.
{"formula": "SrPbCdCl6", "space_group": "P4_2nm", "property": "orbital make-up of the electronic states", "method": {"name": "r²SCAN+rVV10, with Löwdin's projections of the states", "program": "our DFT code", "known_error": "In our tests on 61 crystals, our DFT code and VASP agreed within 0.05 eV on a centre and 1 point on a share nine times in ten, but another choice of orbitals often changes a share by 10 to 60% of itself, and typically moves a centre by 0.1 eV, or by 0.3 for an early metal's d and 0.7 for a metal's p."}, "notes": ["Our DFT code projects the states on free atoms' orbitals, made orthogonal by Löwdin's method, and our own script averages over energy, so counts and shares are approximate.", "A shell's centre is the mean energy of the middle 80% of its filled states, over all its element's atoms, and its marks are the means around their 10% and 90% points. Its count includes its share of the bonds, so a formally empty shell has one too.", "In our tests against measurement (in arXiv:1505.05245 and arXiv:2007.11150), r²SCAN put the d states of Zn and Cd 1.6 to 3.2 eV too high.", "Energies are from the valence-band top, and states are counted down to −17 eV. A shell may have gaps between its marks, so its centre is a mean and needn't be a level. Weight in a distant band can pull a mark far out, and the centre too.", "The shares of the highest filled and the lowest empty state are means over any states that are degenerate with them. Those within 0.3 eV can differ, since a flatter band nearby can outweigh that state.", "The empty d shell of Sr is projected on for the shares, and not for the counts.", "The d shell of Sr is wide enough to take in part of the neighbours' states, so its weight in the filled states can be too high.", "These states are calculated without spin–orbit coupling, which would split Pb 6p.", "The remaining notes are on the crystal's structure and ground state.", "Without spin–orbit coupling, the gap in r²SCAN+rVV10 of a halide of Tl or Pb is typically about 10% too narrow.", "With spin–orbit coupling a gap in r²SCAN+rVV10 is usually too narrow, so it needn't be nearer the real one than the gap without."], "caution": "Some of these results are doubtful; see the notes after them.", "structure": {"cell": {"a": 6.511, "c": 12.778}, "sites": [["Sr", "2a", 0, 0, 0], ["Pb", "2a", 0, 0, 0.3321], ["Cd", "2a", 0, 0, 0.6663], ["Cl", "4c", 0.1898, 0.1898, 0.5124], ["Cl", "4c", 0.1896, 0.1896, 0.8199], ["Cl", "4c", 0.2122, 0.2122, 0.1658]], "relaxed_in": "r²SCAN+rVV10", "starting_structure": "a calculated one from the Alexandria database"}, "values": {"filled_shells": {"Pb 6s": {"electrons_per_atom": 2.0, "centre_eV": -5.63, "lower_mark_eV": -7.7, "upper_mark_eV": -0.2}, "Pb 6p": {"electrons_per_atom": 1.2, "centre_eV": null, "lower_mark_eV": null, "upper_mark_eV": -1.7}, "Cd 4d": {"electrons_per_atom": 10.0, "centre_eV": -6.84, "lower_mark_eV": -7.0, "upper_mark_eV": -6.3}, "Cl 3p": {"electrons_per_atom": 5.7, "centre_eV": -1.63, "lower_mark_eV": -3.1, "upper_mark_eV": -0.8}}, "shares_within_0.3_eV_of_the_valence_band_top_percent": {"Cl 3p": 77, "Pb 6s": 19, "Sr 4d": 2, "Cd 4d": 1, "the rest": 2}, "shares_within_0.3_eV_of_the_conduction_band_bottom_percent": {"Pb 6p": 28, "Cl 3p": 13, "Sr 4d": 5, "the rest": 53}, "shares_of_the_highest_filled_state_percent": {"Cl 3p": 77, "Pb 6s": 20, "Cd 4d": 1, "Sr 4d": 1, "the rest": 1}, "shares_of_the_lowest_empty_state_percent": {"Pb 6p": 28, "Cl 3p": 12, "Sr 4d": 6, "the rest": 54}}, "ground_state": {"method": "r²SCAN+rVV10", "program": "our DFT code", "energy_above_hull_meV_per_atom": 71, "magnetic_order": "none"}, "notes_on_the_results": {"notes": ["Part of Pb 6p lies far down, among the s bands, which pull its lower mark down to −13.9 eV, and can pull its centre too, which comes out at −4.42 eV, so neither is given as a value.", "The rest of the states lies in shells that aren't named, such as most elements' outer s, or in no orbital, as between the atoms. At the conduction-band bottom it is so large that the named shells are a poor description. Most metals' empty p shells aren't projected on, so their neighbours' counts and shares take in part of that weight."]}, "run_times": {"this_property": ["Our DFT code, r²SCAN+rVV10 single point with density of states, 2 runs (18 atoms, 48 k-points, 405-point k-mesh for the density of states): 57 s to 1.9 min each on 16 vCPUs (Intel Xeon).", "Of these, the runs added for the analysis of the shells (methods run: r²SCAN+rVV10) used 15 vCPU-minutes.", "Of these, the runs added for the analysis of the band edges (methods run: r²SCAN+rVV10) used 30 vCPU-minutes.", "A calculation may also rest on runs that weren't added for it."]}}